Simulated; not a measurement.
{"formula": "Tl3F4", "space_group": "R-3m", "property": "refractive index and optical absorption", "method": {"name": "r²SCAN by independent particles, moved to HSE06's gap, without excitons, local fields, phonons or spin–orbit coupling", "program": "dft", "known_error": "In our tests on 54 crystals with direct gaps over 1.2 eV, it missed the refractive index measured below the gap by 3% on average, while Abbe numbers were about a quarter too high, and absorption near the edge was often only half the measured."}, "notes": ["If p, d or f levels of Tl form a band edge, spin–orbit coupling mixes them, which can brighten a weak or forbidden transition, though not one that parity forbids.", "The onsets share the error of HSE06's gap. In our tests on 150 semiconductors to which it gave 1 to 4 eV, HSE06 missed the measured gap by 0.3 eV on average, and was up to about 1 eV too narrow in ionic ones.", "Coordinates of k are in the reciprocal axes of the conventional cell.", "The remaining notes are on the crystal's structure and ground state.", "The gap of a halide in r²SCAN is typically 25 to 35% too narrow, by our tests."], "structure": {"cell": {"a": 7.746, "c": 18.89}, "sites": [["Tl", "3a", 0, 0, 0], ["Tl", "6c", 0, 0, 0.3747], ["Tl", "9d", 0.5, 0, 0.5], ["F", "6c", 0, 0, 0.2487], ["F", "18h", 0.1326, 0.8674, 0.0672]], "relaxed_in": "r²SCAN", "starting_structure": "a calculated one from the Alexandria database"}, "values": {"refractive_index_at_long_wavelengths": 1.8, "electronic_permittivity": 3.23, "refractive_index_at_589_nm": 1.85, "refractive_index_at_589_nm_by_polarisation": {"across c": 1.85, "along c": 1.86}, "birefringence_at_long_wavelengths": 0.015, "birefringence_at_589_nm": 0.016, "abbe_number": 19, "onset_of_direct_absorption_at_1_per_μm_eV": 3.87, "onset_above_band_gap_eV": 0.07, "onset_of_direct_absorption_at_10_per_μm_eV": 4.0, "direct_absorption_at_589_nm_per_μm": 0, "efficiency_of_an_ideal_solar_cell_0.5_μm_thick_by_direct_absorption_percent": 0.1}, "ground_state": {"method": "r²SCAN", "program": "dft", "energy_above_hull_meV_per_atom": 57, "magnetic_order": "none"}, "notes_on_the_results": {"notes": ["Every transition is moved up by 0.79 eV, which makes the least direct gap 3.87 eV, as in HSE06. The band gap in HSE06 is 3.80 eV, and without phonons nothing is absorbed between the two.", "The transition across r²SCAN's least direct gap, at a point near k = (0.25, 0.39, 0.79), is weak: its Kane energy 2|p|²/m is 0.03 eV, as a mean over polarisations (0.02 across c and 0.05 along c). The first transition at that point whose mean Kane energy is 1 eV or more lies 1.57 eV higher.", "Up to 11 eV, the mean ε₂, smoothed by 0.1 eV, has 6 peaks, of which the lowest in energy and the most prominent are 1.6 at 4.1 eV, 3.3 at 5.2 eV, 3.2 at 5.9 eV and 3.5 at 7.5 eV."]}, "run_times": {"this_property": ["HSE06 single point with band energies (14 atoms, 16 k-points, bands at 4 k-points): 12 s on 16 vCPUs (Intel Xeon).", "r²SCAN single point with independent-particle optics (14 atoms, 4×4×4 k-mesh, 128 bands, k·p interpolation between the k-points): 46 s on 4 vCPUs (Intel Xeon).", "r²SCAN single point with independent-particle optics (14 atoms, 4×4×4 k-mesh, 1 k-point for the optics, 28 empty bands): 14 s on 4 vCPUs (Intel Xeon).", "Together these used 7.2 vCPU-minutes."]}}